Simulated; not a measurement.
{"formula": "BaPd4Ga4", "space_group": "I4/m", "property": "plasma frequency and Fermi velocity", "method": {"name": "r²SCAN", "program": "The DFT code and BoltzTraP2 26.3.1", "known_error": "In our tests on 28 metals, its plasma frequencies missed the measured ones by 13% in the median and were mostly too high, most of all in the magnets Fe and FeSn, at 1.7 and 2.6 times the measured."}, "notes": ["BoltzTraP2 interpolated the bands from 168 irreducible k-points. The sums over the Fermi surface are at 300 K, without spin–orbit coupling. The plasma frequency is Drude's, unscreened. All electrons are taken to have one mean free path λ, which isn't calculated. Correlations that make electrons heavier are left out."], "values": {"plasma_frequency_eV": 4.13, "rms_fermi_velocity_1e5_m_per_s": 6.56, "resistivity_times_mean_free_path_1e-16_ohm_m2": 20.2, "lowest_plasma_frequency_eV": 4.02, "highest_plasma_frequency_eV": 4.33, "resistivity_times_mean_free_path_along_best_axis_1e-16_ohm_m2": 18.2, "resistivity_times_mean_free_path_along_worst_axis_1e-16_ohm_m2": 21.3}, "structure": {"cell": {"a": 8.831, "c": 4.515}, "sites": [["Ba", "2a", 0, 0, 0], ["Pd", "8h", 0.1247, 0.399, 0], ["Ga", "8h", 0.216, 0.6608, 0]], "relaxed_in": "r²SCAN", "starting_structure": "a calculated one from the Alexandria database"}, "ground_state": {"method": "r²SCAN", "program": "dft", "energy_above_hull_meV_per_atom": 38, "magnetic_order": "none"}, "notes_on_the_results": {"notes": ["The plasma frequency is 4.02 eV in the ab plane and 4.33 along c, with a root mean square of 4.13. On their own k-mesh, these sums have 0.30 states per eV and atom at the Fermi level.", "The resistivity times λ is 21.3 × 10⁻¹⁶ Ω m² in the ab plane and 18.2 along c, with a harmonic mean of 20.2."]}, "run_times": {"this_property": ["r²SCAN single point with band energies (9 atoms, 320 k-points, bands at 75 k-points): 20 s on 4 vCPUs (AMD EPYC).", "r²SCAN single point with band energies, 2 runs (9 atoms, 320 k-points): 11 s (bands at 168 k-points) and 24 s (bands at 320 k-points) on 16 vCPUs (AMD EPYC).", "BoltzTraP2, band interpolation and Boltzmann transport, 2 runs (9 atoms, 4 bands): 5 s (168 irreducible k-points) and 6 s (75 irreducible k-points) on 4 vCPUs (AMD EPYC).", "Together these used 11 vCPU-minutes."]}}